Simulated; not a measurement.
{"formula": "HfTi2C3", "space_group": "Immm", "property": "optical response and colour of a metal", "method": {"name": "r²SCAN", "program": "dft", "known_error": "In our tests on 21 metals, its reflectance near 633 nm missed the measured one by 4 percentage points in the median, but by 19 to 28 in copper, TiN and AuAl₂, and in an earlier test by 38 in VN."}, "notes": ["The spectrum is that of independent particles, without local fields or spin–orbit coupling. The free electrons' damping isn't calculated, but taken as 0.1 eV. The transitions between bands are smeared by 0.1 eV, and their lifetimes, which would smooth peaks and dips, are left out.", "A reflectance is a flat surface's at normal incidence, and the colour is that of its mirror reflection in daylight. They and ε are means over polarisations. The film is free-standing and has that mean ε, and the sunlight is AM1.5G. The sphere is far smaller than the wavelength, and a value for a range is a mean over photon energy.", "The lowest plasmon is taken as the first energy at which ε₁ rises through zero with an ε₂ under 2, or under 5 if that zero is sharp. The strongest peak of energy loss can lie far higher. Over 8 eV ε₁ often grazes zero, so the plasmon can be many eV wide, and another zero could have counted. Its energy hasn't been tested against measurement."], "structure": {"cell": {"a": 3.142, "b": 4.451, "c": 9.411}, "sites": [["Hf", "2a", 0, 0, 0], ["Ti", "4i", 0, 0, 0.3326], ["C", "2d", 0.5, 0, 0.5], ["C", "4j", 0.5, 0, 0.173]], "relaxed_in": "r²SCAN", "starting_structure": "a calculated one from the Alexandria database"}, "values": {"unscreened_plasma_energy_of_free_electrons_eV": 3.68, "polarisation_of_plasmon_and_onset": "none, as they are those of the mean ε", "lowest_plasmon_eV": 16.58, "interband_onset_eV": null, "reflectance_percent": {"450 nm": 44, "550 nm": 45, "633 nm": 46, "650 nm": 47}, "permittivity_at_633_nm": {"ε1": 5.7, "ε2": 17}, "interband_ε2": {"0.5 eV": 32, "0.75 eV": 32, "1 eV": 26, "1.25 eV": 21, "1.5 eV": 18, "2 eV": 16, "3 eV": 15, "5 eV": 10}, "colour_CIELAB": {"L*": 73, "a*": 1, "b*": 1, "C*": 1}, "sunlight_absorbed_by_an_opaque_piece_percent": 50, "daylight_through_a_10_nm_film_percent": 28, "width_of_hyperbolic_range_eV": 0.0, "absorption_of_a_small_sphere_in_water_um2_per_um3": {"400 to 700 nm": 13, "700 to 1350 nm": 6.1}, "mean_interband_ε2_from_800_to_2500_nm": 26}, "ground_state": {"method": "r²SCAN", "program": "dft", "energy_above_hull_meV_per_atom": 49, "magnetic_order": "none"}, "notes_on_the_results": {"notes": ["The mean ε₁ first rises through zero at 0.88 eV, but with an ε₂ of 31 that is too damped to count as a plasmon. The lowest zero that is sharp, or has little loss, is the plasmon at 16.58 eV.", "Up to 8 eV, the mean ε₂ of the transitions between bands has a local peak of 34 at 0.6 eV. It is already over 1 at 0.3 eV, the lowest energy that is looked at, so no onset is given. A clear window, in which it stays under 1 just above the plasmon, is looked for only where the plasmon lies under 5 eV.", "The absorption of a small sphere of it in water has no strong, clear peak between 0.5 and 5 eV, but rises to 43 μm² per μm³ by 5 eV. The sphere's plasmon needs ε₁ near −3.5 and a small ε₂.", "From 6.73 eV to 7.22 eV, ε₁ is negative for one polarisation and positive for another, and that is the widest of several such stretches. But to count as hyperbolic it has to be larger in size than ε₂ in both, and no such range is 0.05 eV wide. Within that stretch it comes nearest at 7.00 eV, where ε is −2.0 + 8.5i along a, 1.3 + 6.2i along b and 0.11 + 7.2i along c."]}, "run_times": {"this_property": ["r²SCAN single point with independent-particle optics (6 atoms, 960 k-points, 38 empty bands): 16 min on 4 vCPUs (AMD EPYC)."]}}